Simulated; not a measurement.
{"formula": "K2TlPaF8", "space_group": "I-4m2", "property": "effective masses", "method": {"name": "r²SCAN without spin–orbit coupling or phonons, as the bare bands' conductivity masses, averaged over each edge's carriers at 300 K", "program": "The DFT code and BoltzTraP2 26.3.1"}, "notes": ["A carrier's mass is the harmonic mean over directions.", "The distance to the next band is the least at one k-point, among the states within 0.1 eV of the edge.", "Values are capped at 50 mₑ. A heavier mass is only rough, and the interpolation's noise can make it far too light.", "In reality an actinide's 5f bands are much changed by spin–orbit coupling and by correlation, which are left out, so the figures for any edge that is made of them are only a rough guide.", "Coordinates of k are in the reciprocal axes of the conventional cell.", "The remaining notes are on the crystal's structure and ground state.", "Few compounds of Pa have been made, so a missing competing phase is likelier than usual.", "Where empty 5f levels set the gap, that in r²SCAN can be far narrower than a hybrid functional's, and we haven't tested it against measurement.", "With spin–orbit coupling a gap in r²SCAN is usually too narrow, so it needn't be nearer the real one than the gap without."], "caution": "Some of these results are doubtful; see the notes after them.", "structure": {"cell": {"a": 5.959, "c": 12.144}, "sites": [["K", "2a", 0, 0, 0], ["K", "2c", 0, 0.5, 0.25], ["Tl", "2b", 0, 0, 0.5], ["Pa", "2d", 0, 0.5, 0.75], ["F", "16j", 0.2123, 0.2824, 0.8553]], "relaxed_in": "r²SCAN", "starting_structure": "a calculated one from the Alexandria database"}, "values": {"electron_mass_mₑ": "over 50", "electron_masses_by_direction_mₑ": {"in the ab plane": "over 50", "along c": "over 50"}, "electron_density_of_states_mass_mₑ": 49, "effective_density_of_conduction_states_at_300_K_per_cm3": 8.7e+21, "conduction_bottom_at": "zone-boundary point k = (0, 0, 1)", "distance_to_the_next_conduction_band_eV": 0.0, "hole_mass_mₑ": 4.1, "hole_masses_by_direction_mₑ": {"in the ab plane": 2.7, "along c": "over 50"}, "hole_density_of_states_mass_mₑ": 6.7, "effective_density_of_valence_states_at_300_K_per_cm3": 4.3e+20, "valence_top_at": "zone-boundary point k = (0.5, 0.5, 0.5)", "distance_to_the_next_valence_band_eV": 1.61}, "ground_state": {"method": "r²SCAN", "program": "dft", "energy_above_hull_meV_per_atom": 6, "magnetic_order": "none"}, "notes_on_the_results": {"notes": ["Electrons, whose edge lies at the zone-boundary point k = (0, 0, 1): 170 mₑ in the ab plane and 210 along c, with a harmonic mean of 180. Their density-of-states mass, with all bands and valleys, is 49.2 mₑ. At the edge's own wavevector, the next band lies 0.03 eV higher. Among the states within 0.1 eV of the edge, that vertical distance falls to zero.", "Holes, whose edge lies at the zone-boundary point k = (0.5, 0.5, 0.5): 2.73 mₑ in the ab plane and 180 along c, with a harmonic mean of 4.06. Their density-of-states mass, with all bands and valleys, is 6.69 mₑ. At the edge's own wavevector, the next band lies 1.73 eV lower. Among the states within 0.1 eV of the edge, that vertical distance falls to about 1.61 eV."], "on_the_method": {"known_error": "We have no test on bands as narrow as its electrons' and holes', whose masses depend strongly on the functional, and whose real carriers often hop as small polarons."}}, "run_times": {"this_property": ["r²SCAN single point with band energies (12 atoms, 75 k-points, bands at 30 k-points): 20 s on 4 vCPUs (Intel Xeon).", "r²SCAN single point with band energies, 3 runs (12 atoms, 75 k-points): from 18 s to 39 s (both of those: bands at 320 k-points) on 16 vCPUs, summing to 81 s.", "BoltzTraP2, band interpolation and Boltzmann transport (12 atoms, 7 bands, 114 irreducible k-points): 4 s on 4 vCPUs (AMD EPYC).", "Together these used 23 vCPU-minutes."]}}